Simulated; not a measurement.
{"formula": "Ba4GeAs4", "space_group": "P-43n", "property": "relaxed structure and formation energy", "method": {"name": "r²SCAN+rVV10", "program": "dft"}, "notes": ["A learned potential took the relaxation's first steps, and DFT finished it. No distortion of lower symmetry was looked for, except any that an order of spins or orbitals brings, so the crystal may be unstable against one.", "The hull is built from a list of measured and predicted phases of these elements, in the same method. Most of those were relaxed by a learned potential and then loosely by DFT, which in a few left the potential's cell as it was.", "A label such as Ba1 counts that element's sites, in the structure's order.", "The formation energy is relative to bcc Ba, diamond Ge and grey As.", "Our list of phases has no other structure of this formula, so none was compared.", "The gap in r²SCAN+rVV10 is typically 20 to 30% too narrow, by our tests."], "values": {"formation_energy_eV_per_atom": -1.21, "energy_above_hull_meV_per_atom": 0, "cohesive_energy_eV_per_atom": 4.01, "band_gap_eV": 1.12, "gap_is_direct": true, "least_direct_gap_eV": 1.12, "density_g_per_cm3": 5.09, "volume_Å3_per_atom": 33.4, "magnetic_order": "none", "dimensions_of_bonding": 3, "is_polar": false, "nearest_neighbours_Å": {"Ge–As": 2.47, "Ba–Ge": 3.32}, "neighbours": {"Ba1": "1 Ge at 3.33 Å and 6 As (3 at 3.39 and 3 at 3.42 Å) [BaAs₆ octahedron, angles 72 to 99°]", "Ba2": "1 Ge at 3.32 Å and 6 As at 3.35 to 3.44 Å [BaAs₆ octahedron, angles 71 to 101°]", "Ge1": "4 As at 2.47 Å and 4 Ba at 3.33 Å [GeAs₄ tetrahedron]", "Ge2": "4 As at 2.48 Å and 4 Ba at 3.32 Å [GeAs₄ tetrahedron, angles 107 to 114°]", "As1": "1 Ge at 2.47 Å and 6 Ba (3 at 3.37 and 3 at 3.42 Å)", "As2": "1 Ge at 2.48 Å and 6 Ba at 3.35 to 3.44 Å"}, "lowest_mixture_of_other_formulas": [{"formula": "Ba2GeAs2", "space_group": "P2_1/c", "share_of_atoms": 0.556, "formation_energy_eV_per_atom": -1.112, "structure_is_from": "the Materials Project"}, {"formula": "Ba5As4", "space_group": "Cmce", "share_of_atoms": 0.25, "formation_energy_eV_per_atom": -1.375, "structure_is_by_analogy": true}, {"formula": "Ba3As4", "space_group": "Fdd2", "share_of_atoms": 0.194, "formation_energy_eV_per_atom": -1.213, "structure_is_by_analogy": true}], "energy_above_that_mixture_meV_per_atom": -13}, "measured": ["Measured at an unlisted temperature: a = 13.419 Å (Eisenmann et al., Zeitschrift für anorganische und allgemeine Chemie 475, 74, 1981; COD 1536005). The relaxed volume is 0.5% smaller. In the measured cell, the relaxed fractional coordinates put every atom within 0.02 Å of its measured place.", "Measured: density 5.04 g/cm³ (single crystal, measured density).", "Measured: volume 33.56 Å³/atom (diffraction)."], "structure": {"cell": {"a": 13.398}, "sites": [["Ba", "8e", 0.1437, 0.1437, 0.1437], ["Ba", "24i", 0.0969, 0.3563, 0.8685], ["Ge", "2a", 0, 0, 0], ["Ge", "6c", 0.25, 0.5, 0], ["As", "8e", 0.3936, 0.3936, 0.3936], ["As", "24i", 0.1053, 0.3507, 0.6145]], "relaxed_in": "r²SCAN+rVV10", "before_relaxation": {"source": "a measured one from the Crystallography Open Database", "space_group": "P-43n", "cell": {"a": 13.419}, "sites": [["Ba", "8e", 0.1435, 0.1435, 0.1435], ["Ba", "24i", 0.0963, 0.3558, 0.8688], ["Ge", "2a", 0, 0, 0], ["Ge", "6c", 0.25, 0.5, 0], ["As", "8e", 0.394, 0.394, 0.394], ["As", "24i", 0.1046, 0.3503, 0.6148]]}}, "notes_on_the_results": {"notes": ["Through its 6 As, each Ba shares a face with 1 Ge, edges with 12 Ba, and corners with 6 Ba (Ba–As–Ba 162 to 165°) and 3 Ge. Through its 4 As, each Ge shares faces with 4 Ba, and corners with 12 Ba.", "The relaxed crystal is itself among the listed phases, one from the Materials Project, and the Materials Project or the COD lists a sample in its space group.", "No moments survive from a start with parallel spins.", "The band gap is direct, at a point near k = (0.24, 0, 0). The valence bands are as high at Γ, to within 0.01 eV. Here k is in the reciprocal axes of the conventional cell."], "on_the_method": {"known_error": "On compounds with a large volume per atom in our tests, it missed measured formation enthalpies by 0.06 eV per atom and volumes by 1.7% on average. Its competing phases and elements may have used any of our builds. Put on one zero, their energies agreed within 0.13 meV per atom in nine of ten, but about one magnetic run in fifty ended in another state."}}, "run_times": {"relaxation_and_ground_state": ["The learned potential PET-MAD, first guess at the structure, which DFT may not use (72 atoms): 16 s on 4 vCPUs (Intel Xeon).", "r²SCAN+rVV10 single point (72 atoms, 4 k-points, spin-polarised): 2.1 min on 4 vCPUs (Intel Xeon 6975P-C).", "r²SCAN+rVV10 single point (72 atoms, 3×3×3 k-mesh): 67 s on 16 vCPUs (Intel Xeon).", "r²SCAN+rVV10 relaxation (72 atoms, 4 k-points, 5 steps): 2.0 min on 4 vCPUs (Intel Xeon Platinum 8488C).", "r²SCAN+rVV10 single point with band energies (72 atoms, 4 k-points, bands at 21 k-points): 8 s on one H100 GPU.", "r²SCAN+rVV10 single point with band energies (72 atoms, 4 k-points, bands at 18 k-points): 2.5 min on 16 vCPUs (Intel Xeon 6975P-C).", "Together these used 75 vCPU-minutes and 8 s of an H100."]}}